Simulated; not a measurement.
{"formula": "Ba4Mg(CN2)4F2", "space_group": "P2_1/c", "property": "infrared spectrum", "method": {"name": "r²SCAN, from the harmonic vibrations at Γ and the Born charges", "program": "dft", "known_error": "In our tests of r²SCAN on 200 measured infrared and Raman lines of 41 crystals, half of the frequencies were within 1.6% and nine in ten within 7%, soft ones worst, but no intensity was compared with a measurement."}, "notes": ["By symmetry, the optical modes are 27Ag + 27Bg, seen in Raman spectra alone; and 29Au + 28Bu, seen in infrared spectra alone.", "Only a few kinds of bond are examined in naming a mode's motion, so it may also stretch others.", "The lines are at their harmonic, transverse frequencies. Stability away from Γ wasn't calculated. Intensities are areas, averaged over directions and for a mole of the formula as it's written. A relative one has the largest as 100, and is null where symmetry forbids the line. Brackets give the direction of the field that is absorbed. Only the main shares of the kinetic energy are given.", "The remaining notes are on the crystal's structure and ground state.", "The gap in r²SCAN is typically 20 to 30% too narrow, by our tests."], "values": {"infrared_active_lines": 57, "strongest_line_cm-1": 2079, "its_intensity_km_per_mol": 3295, "total_intensity_km_per_mol": 13785, "highest_polar_longitudinal_frequency_cm-1": 2135, "lines": [{"frequency_cm-1": 50, "symmetry": "Bg", "relative_intensity": null, "raman_active": true, "kinetic_energy": "N 50%, Ba 45%"}, {"frequency_cm-1": 59, "symmetry": "Ag", "relative_intensity": null, "raman_active": true, "kinetic_energy": "Ba 89%"}, {"frequency_cm-1": 67, "symmetry": "Ag", "relative_intensity": null, "raman_active": true, "kinetic_energy": "Ba 96%"}, {"frequency_cm-1": 69, "symmetry": "Bu (⊥ b)", "relative_intensity": 0, "raman_active": false, "kinetic_energy": "Ba 96%"}, {"frequency_cm-1": 69, "symmetry": "Bg", "relative_intensity": null, "raman_active": true, "kinetic_energy": "Ba 91%"}, {"frequency_cm-1": 75, "symmetry": "Au (∥ b)", "relative_intensity": 0, "raman_active": false, "kinetic_energy": "Ba 93%"}, {"frequency_cm-1": 77, "symmetry": "Ag", "relative_intensity": null, "raman_active": true, "kinetic_energy": "Ba 95%"}, {"frequency_cm-1": 81, "symmetry": "Bg", "relative_intensity": null, "raman_active": true, "kinetic_energy": "Ba 84%"}, {"frequency_cm-1": 81, "symmetry": "Au (∥ b)", "relative_intensity": 0, "raman_active": false, "kinetic_energy": "Ba 93%"}, {"frequency_cm-1": 89, "symmetry": "Ag", "relative_intensity": null, "raman_active": true, "kinetic_energy": "Ba 92%"}, {"frequency_cm-1": 89, "symmetry": "Bu (⊥ b)", "relative_intensity": 0, "raman_active": false, "kinetic_energy": "Ba 95%"}, {"frequency_cm-1": 91, "symmetry": "Bg", "relative_intensity": null, "raman_active": true, "kinetic_energy": "Ba 91%"}, {"frequency_cm-1": 92, "symmetry": "Au (∥ b)", "relative_intensity": 0, "raman_active": false, "kinetic_energy": "Ba 86%"}, {"frequency_cm-1": 95, "symmetry": "Ag", "relative_intensity": null, "raman_active": true, "kinetic_energy": "Ba 88%"}, {"frequency_cm-1": 98, "symmetry": "Au (∥ b)", "relative_intensity": 0, "raman_active": false, "kinetic_energy": "Ba 87%"}, {"frequency_cm-1": 101, "symmetry": "Bu (⊥ b)", "relative_intensity": 0, "raman_active": false, "kinetic_energy": "Ba 94%"}, {"frequency_cm-1": 106, "symmetry": "Bg", "relative_intensity": null, "raman_active": true, "kinetic_energy": "Ba 92%"}, {"frequency_cm-1": 111, "symmetry": "Bu (⊥ b)", "relative_intensity": 0, "raman_active": false, "kinetic_energy": "Ba 86%"}, {"frequency_cm-1": 117, "symmetry": "Au (∥ b)", "relative_intensity": 6, "raman_active": false, "kinetic_energy": "N 48%, Ba 24%, Mg 15%"}, {"frequency_cm-1": 125, "symmetry": "Bg", "relative_intensity": null, "raman_active": true, "kinetic_energy": "Ba 62%, N 33%"}, {"frequency_cm-1": 125, "symmetry": "Bu (⊥ b)", "relative_intensity": 11, "raman_active": false, "kinetic_energy": "N 48%, Ba 26%, C 16%", "motion": "shifts CN₂ groups"}, {"frequency_cm-1": 126, "symmetry": "Au (∥ b)", "relative_intensity": 0, "raman_active": false, "kinetic_energy": "Ba 77%"}, {"frequency_cm-1": 130, "symmetry": "Ag", "relative_intensity": null, "raman_active": true, "kinetic_energy": "Ba 81%, N 15%"}, {"frequency_cm-1": 131, "symmetry": "Bg", "relative_intensity": null, "raman_active": true, "kinetic_energy": "Ba 59%, N 37%"}, {"frequency_cm-1": 144, "symmetry": "Bg", "relative_intensity": null, "raman_active": true, "kinetic_energy": "N 57%, Ba 28%"}, {"frequency_cm-1": 146, "symmetry": "Au (∥ b)", "relative_intensity": 0, "raman_active": false, "kinetic_energy": "N 51%, Ba 26%, C 15%"}, {"frequency_cm-1": 147, "symmetry": "Bu (⊥ b)", "relative_intensity": 14, "raman_active": false, "kinetic_energy": "N 52%, Ba 24%, C 17%", "motion": "shifts CN₂ groups"}, {"frequency_cm-1": 153, "symmetry": "Bg", "relative_intensity": null, "raman_active": true, "kinetic_energy": "N 68%, C 18%", "motion": "shifts CN₂ groups"}, {"frequency_cm-1": 154, "symmetry": "Ag", "relative_intensity": null, "raman_active": true, "kinetic_energy": "N 77%"}, {"frequency_cm-1": 159, "symmetry": "Ag", "relative_intensity": null, "raman_active": true, "kinetic_energy": "N 61%, C 19%, Ba 18%", "motion": "shifts CN₂ groups"}, {"frequency_cm-1": 165, "symmetry": "Au (∥ b)", "relative_intensity": 0, "raman_active": false, "kinetic_energy": "N 58%, C 17%", "motion": "shifts CN₂ groups"}, {"frequency_cm-1": 167, "symmetry": "Bu (⊥ b)", "relative_intensity": 2, "raman_active": false, "kinetic_energy": "N 72%"}, {"frequency_cm-1": 167, "symmetry": "Bg", "relative_intensity": null, "raman_active": true, "kinetic_energy": "N 59%, Ba 18%"}, {"frequency_cm-1": 170, "symmetry": "Ag", "relative_intensity": null, "raman_active": true, "kinetic_energy": "N 70%"}, {"frequency_cm-1": 176, "symmetry": "Ag", "relative_intensity": null, "raman_active": true, "kinetic_energy": "F 55%, N 37%"}, {"frequency_cm-1": 177, "symmetry": "Au (∥ b)", "relative_intensity": 0, "raman_active": false, "kinetic_energy": "F 56%, N 30%"}, {"frequency_cm-1": 182, "symmetry": "Bu (⊥ b)", "relative_intensity": 9, "raman_active": false, "kinetic_energy": "N 56%, C 19%", "motion": "shifts CN₂ groups"}, {"frequency_cm-1": 187, "symmetry": "Au (∥ b)", "relative_intensity": 2, "raman_active": false, "kinetic_energy": "N 72%, C 16%", "motion": "shifts CN₂ groups"}, {"frequency_cm-1": 190, "symmetry": "Bg", "relative_intensity": null, "raman_active": true, "kinetic_energy": "F 57%, N 35%"}, {"frequency_cm-1": 191, "symmetry": "Bu (⊥ b)", "relative_intensity": 4, "raman_active": false, "kinetic_energy": "F 49%, N 41%"}, {"frequency_cm-1": 193, "symmetry": "Bg", "relative_intensity": null, "raman_active": true, "kinetic_energy": "F 47%, N 41%"}, {"frequency_cm-1": 198, "symmetry": "Ag", "relative_intensity": null, "raman_active": true, "kinetic_energy": "N 77%, C 23%", "motion": "shifts CN₂ groups"}, {"frequency_cm-1": 203, "symmetry": "Bu (⊥ b)", "relative_intensity": 1, "raman_active": false, "kinetic_energy": "F 59%, N 31%"}, {"frequency_cm-1": 203, "symmetry": "Au (∥ b)", "relative_intensity": 14, "raman_active": false, "kinetic_energy": "F 50%, N 35%"}, {"frequency_cm-1": 207, "symmetry": "Ag", "relative_intensity": null, "raman_active": true, "kinetic_energy": "F 48%, N 38%"}, {"frequency_cm-1": 217, "symmetry": "Au (∥ b)", "relative_intensity": 1, "raman_active": false, "kinetic_energy": "N 76%"}, {"frequency_cm-1": 218, "symmetry": "Bu (⊥ b)", "relative_intensity": 6, "raman_active": false, "kinetic_energy": "N 67%, F 24%", "motion": "turns CN₂ groups"}, {"frequency_cm-1": 225, "symmetry": "Ag", "relative_intensity": null, "raman_active": true, "kinetic_energy": "N 60%, C 20%, F 16%", "motion": "shifts CN₂ groups"}, {"frequency_cm-1": 226, "symmetry": "Au (∥ b)", "relative_intensity": 0, "raman_active": false, "kinetic_energy": "N 49%, F 29%"}, {"frequency_cm-1": 230, "symmetry": "Bu (⊥ b)", "relative_intensity": 0, "raman_active": false, "kinetic_energy": "N 85%", "motion": "turns CN₂ groups"}, {"frequency_cm-1": 234, "symmetry": "Au (∥ b)", "relative_intensity": 2, "raman_active": false, "kinetic_energy": "N 61%"}, {"frequency_cm-1": 235, "symmetry": "Ag", "relative_intensity": null, "raman_active": true, "kinetic_energy": "F 47%, N 44%"}, {"frequency_cm-1": 236, "symmetry": "Bg", "relative_intensity": null, "raman_active": true, "kinetic_energy": "N 60%, F 35%"}, {"frequency_cm-1": 237, "symmetry": "Bu (⊥ b)", "relative_intensity": 7, "raman_active": false, "kinetic_energy": "N 51%, Mg 28%"}, {"frequency_cm-1": 243, "symmetry": "Ag", "relative_intensity": null, "raman_active": true, "kinetic_energy": "N 66%, F 26%"}, {"frequency_cm-1": 245, "symmetry": "Bg", "relative_intensity": null, "raman_active": true, "kinetic_energy": "F 50%, N 39%"}, {"frequency_cm-1": 246, "symmetry": "Au (∥ b)", "relative_intensity": 0, "raman_active": false, "kinetic_energy": "N 47%, Mg 27%"}, {"frequency_cm-1": 247, "symmetry": "Bg", "relative_intensity": null, "raman_active": true, "kinetic_energy": "N 55%, F 24%, C 20%", "motion": "shifts CN₂ groups"}, {"frequency_cm-1": 249, "symmetry": "Ag", "relative_intensity": null, "raman_active": true, "kinetic_energy": "N 61%, C 22%, F 17%", "motion": "shifts CN₂ groups"}, {"frequency_cm-1": 249, "symmetry": "Bu (⊥ b)", "relative_intensity": 4, "raman_active": false, "kinetic_energy": "N 36%, Mg 30%, F 27%"}, {"frequency_cm-1": 255, "symmetry": "Bu (⊥ b)", "relative_intensity": 5, "raman_active": false, "kinetic_energy": "Mg 36%, N 30%, F 29%"}, {"frequency_cm-1": 257, "symmetry": "Au (∥ b)", "relative_intensity": 0, "raman_active": false, "kinetic_energy": "N 47%, F 32%, Mg 18%"}, {"frequency_cm-1": 262, "symmetry": "Bg", "relative_intensity": null, "raman_active": true, "kinetic_energy": "N 65%, C 26%", "motion": "shifts CN₂ groups"}, {"frequency_cm-1": 269, "symmetry": "Ag", "relative_intensity": null, "raman_active": true, "kinetic_energy": "N 71%, C 16%", "motion": "shifts CN₂ groups"}, {"frequency_cm-1": 270, "symmetry": "Au (∥ b)", "relative_intensity": 4, "raman_active": false, "kinetic_energy": "N 51%, Mg 29%"}, {"frequency_cm-1": 274, "symmetry": "Bu (⊥ b)", "relative_intensity": 7, "raman_active": false, "kinetic_energy": "N 57%, C 18%", "motion": "shifts CN₂ groups"}, {"frequency_cm-1": 289, "symmetry": "Bu (⊥ b)", "relative_intensity": 2, "raman_active": false, "kinetic_energy": "N 53%, F 17%, C 17%"}, {"frequency_cm-1": 289, "symmetry": "Ag", "relative_intensity": null, "raman_active": true, "kinetic_energy": "N 73%, F 20%", "motion": "turns CN₂ groups"}, {"frequency_cm-1": 293, "symmetry": "Au (∥ b)", "relative_intensity": 2, "raman_active": false, "kinetic_energy": "N 49%, Mg 31%"}, {"frequency_cm-1": 294, "symmetry": "Ag", "relative_intensity": null, "raman_active": true, "kinetic_energy": "N 50%, F 42%"}, {"frequency_cm-1": 294, "symmetry": "Bg", "relative_intensity": null, "raman_active": true, "kinetic_energy": "N 71%, C 15%"}, {"frequency_cm-1": 300, "symmetry": "Bu (⊥ b)", "relative_intensity": 4, "raman_active": false, "kinetic_energy": "N 45%, F 25%, Mg 16%"}, {"frequency_cm-1": 312, "symmetry": "Bg", "relative_intensity": null, "raman_active": true, "kinetic_energy": "N 75%, C 21%", "motion": "shifts CN₂ groups"}, {"frequency_cm-1": 315, "symmetry": "Au (∥ b)", "relative_intensity": 3, "raman_active": false, "kinetic_energy": "F 37%, N 34%, Mg 19%"}, {"frequency_cm-1": 322, "symmetry": "Au (∥ b)", "relative_intensity": 10, "raman_active": false, "kinetic_energy": "Mg 46%, N 37%", "motion": "stretches Mg–N"}, {"frequency_cm-1": 326, "symmetry": "Bg", "relative_intensity": null, "raman_active": true, "kinetic_energy": "N 46%, F 41%"}, {"frequency_cm-1": 329, "symmetry": "Bu (⊥ b)", "relative_intensity": 12, "raman_active": false, "kinetic_energy": "Mg 64%, N 29%", "motion": "stretches Mg–N"}, {"frequency_cm-1": 342, "symmetry": "Bu (⊥ b)", "relative_intensity": 0, "raman_active": false, "kinetic_energy": "Mg 60%, N 32%", "motion": "stretches Mg–N"}, {"frequency_cm-1": 350, "symmetry": "Au (∥ b)", "relative_intensity": 0, "raman_active": false, "kinetic_energy": "Mg 60%, N 35%", "motion": "stretches Mg–N"}, {"frequency_cm-1": 656, "symmetry": "Au (∥ b)", "relative_intensity": 0, "raman_active": false, "kinetic_energy": "C 70%, N 30%", "motion": "bends CN₂ groups"}, {"frequency_cm-1": 656, "symmetry": "Bu (⊥ b)", "relative_intensity": 2, "raman_active": false, "kinetic_energy": "C 70%, N 30%", "motion": "bends CN₂ groups"}, {"frequency_cm-1": 658, "symmetry": "Bg", "relative_intensity": null, "raman_active": true, "kinetic_energy": "C 72%, N 28%", "motion": "bends CN₂ groups"}, {"frequency_cm-1": 659, "symmetry": "Ag", "relative_intensity": null, "raman_active": true, "kinetic_energy": "C 71%, N 29%", "motion": "bends CN₂ groups"}, {"frequency_cm-1": 660, "symmetry": "Bu (⊥ b)", "relative_intensity": 2, "raman_active": false, "kinetic_energy": "C 72%, N 28%", "motion": "bends CN₂ groups"}, {"frequency_cm-1": 660, "symmetry": "Ag", "relative_intensity": null, "raman_active": true, "kinetic_energy": "C 72%, N 28%", "motion": "bends CN₂ groups"}, {"frequency_cm-1": 660, "symmetry": "Au (∥ b)", "relative_intensity": 0, "raman_active": false, "kinetic_energy": "C 73%, N 27%", "motion": "bends CN₂ groups"}, {"frequency_cm-1": 663, "symmetry": "Bg", "relative_intensity": null, "raman_active": true, "kinetic_energy": "C 69%, N 31%", "motion": "bends CN₂ groups"}, {"frequency_cm-1": 676, "symmetry": "Bu (⊥ b)", "relative_intensity": 1, "raman_active": false, "kinetic_energy": "C 71%, N 29%", "motion": "bends CN₂ groups"}, {"frequency_cm-1": 676, "symmetry": "Au (∥ b)", "relative_intensity": 1, "raman_active": false, "kinetic_energy": "C 71%, N 29%", "motion": "bends CN₂ groups"}, {"frequency_cm-1": 680, "symmetry": "Au (∥ b)", "relative_intensity": 0, "raman_active": false, "kinetic_energy": "C 76%, N 24%", "motion": "bends CN₂ groups"}, {"frequency_cm-1": 681, "symmetry": "Ag", "relative_intensity": null, "raman_active": true, "kinetic_energy": "C 71%, N 29%", "motion": "bends CN₂ groups"}, {"frequency_cm-1": 682, "symmetry": "Ag", "relative_intensity": null, "raman_active": true, "kinetic_energy": "C 75%, N 25%", "motion": "bends CN₂ groups"}, {"frequency_cm-1": 682, "symmetry": "Bu (⊥ b)", "relative_intensity": 0, "raman_active": false, "kinetic_energy": "C 74%, N 26%", "motion": "bends CN₂ groups"}, {"frequency_cm-1": 683, "symmetry": "Bg", "relative_intensity": null, "raman_active": true, "kinetic_energy": "C 71%, N 29%", "motion": "bends CN₂ groups"}, {"frequency_cm-1": 683, "symmetry": "Bg", "relative_intensity": null, "raman_active": true, "kinetic_energy": "C 73%, N 27%", "motion": "bends CN₂ groups"}, {"frequency_cm-1": 1302, "symmetry": "Au (∥ b)", "relative_intensity": 0, "raman_active": false, "kinetic_energy": "N 100%", "motion": "stretches C–N symmetrically"}, {"frequency_cm-1": 1302, "symmetry": "Bg", "relative_intensity": null, "raman_active": true, "kinetic_energy": "N 100%", "motion": "stretches C–N symmetrically"}, {"frequency_cm-1": 1302, "symmetry": "Bu (⊥ b)", "relative_intensity": 0, "raman_active": false, "kinetic_energy": "N 100%", "motion": "stretches C–N symmetrically"}, {"frequency_cm-1": 1302, "symmetry": "Ag", "relative_intensity": null, "raman_active": true, "kinetic_energy": "N 100%", "motion": "stretches C–N symmetrically"}, {"frequency_cm-1": 1326, "symmetry": "Bg", "relative_intensity": null, "raman_active": true, "kinetic_energy": "N 100%", "motion": "stretches C–N symmetrically"}, {"frequency_cm-1": 1327, "symmetry": "Bu (⊥ b)", "relative_intensity": 0, "raman_active": false, "kinetic_energy": "N 100%", "motion": "stretches C–N symmetrically"}, {"frequency_cm-1": 1327, "symmetry": "Au (∥ b)", "relative_intensity": 0, "raman_active": false, "kinetic_energy": "N 100%", "motion": "stretches C–N symmetrically"}, {"frequency_cm-1": 1328, "symmetry": "Ag", "relative_intensity": null, "raman_active": true, "kinetic_energy": "N 100%", "motion": "stretches C–N symmetrically"}, {"frequency_cm-1": 2026, "symmetry": "Bg", "relative_intensity": null, "raman_active": true, "kinetic_energy": "C 70%, N 30%", "motion": "stretches C–N antisymmetrically"}, {"frequency_cm-1": 2034, "symmetry": "Ag", "relative_intensity": null, "raman_active": true, "kinetic_energy": "C 70%, N 30%", "motion": "stretches C–N antisymmetrically"}, {"frequency_cm-1": 2046, "symmetry": "Au (∥ b)", "relative_intensity": 32, "raman_active": false, "kinetic_energy": "C 70%, N 30%", "motion": "stretches C–N antisymmetrically"}, {"frequency_cm-1": 2049, "symmetry": "Ag", "relative_intensity": null, "raman_active": true, "kinetic_energy": "C 71%, N 29%", "motion": "stretches C–N antisymmetrically"}, {"frequency_cm-1": 2079, "symmetry": "Bu (⊥ b)", "relative_intensity": 100, "raman_active": false, "kinetic_energy": "C 70%, N 30%", "motion": "stretches C–N antisymmetrically"}, {"frequency_cm-1": 2096, "symmetry": "Au (∥ b)", "relative_intensity": 65, "raman_active": false, "kinetic_energy": "C 70%, N 30%", "motion": "stretches C–N antisymmetrically"}, {"frequency_cm-1": 2100, "symmetry": "Bu (⊥ b)", "relative_intensity": 77, "raman_active": false, "kinetic_energy": "C 70%, N 30%", "motion": "stretches C–N antisymmetrically"}, {"frequency_cm-1": 2110, "symmetry": "Bg", "relative_intensity": null, "raman_active": true, "kinetic_energy": "C 69%, N 31%", "motion": "stretches C–N antisymmetrically"}]}, "structure": {"cell": {"a": 8.393, "b": 8.571, "c": 8.431, "beta": 109.19}, "sites": [["Ba", "4e", 0.2571, 0.1731, 0.7578], ["Ba", "4e", 0.2884, 0.6673, 0.9124], ["Mg", "2a", 0, 0, 0], ["C", "4e", 0.0068, 0.6439, 0.1446], ["C", "4e", 0.4242, 0.0552, 0.1597], ["N", "4e", 0.0014, 0.0427, 0.2555], ["N", "4e", 0.0136, 0.7481, 0.0473], ["N", "4e", 0.2821, 0.0024, 0.0897], ["N", "4e", 0.4362, 0.6122, 0.2674], ["F", "4e", 0.3707, 0.1298, 0.4981]], "relaxed_in": "r²SCAN", "starting_structure": "a calculated one from the Materials Project"}, "ground_state": {"method": "r²SCAN", "program": "dft", "energy_above_hull_meV_per_atom": 0, "magnetic_order": "none"}, "notes_on_the_results": {"notes": ["The Born charges, as means over directions and each element's atoms, are 2.72 for Ba, 2.71 for Mg, 1.03 for C, −1.88 for N and −1.34 for F. A line's dipole needn't follow from the mean Born charges, since their principal values run from −0.38 to 3.78 for C and from −3.14 to −1.12 for N."]}, "run_times": {"this_property": ["r²SCAN DFPT Γ-point phonons, permittivity and Born charges with their ground state (38 atoms, 3×3×3 k-mesh, further k-points of its own for the field's response): 2.8 min on 16 vCPUs (AMD EPYC)."]}}